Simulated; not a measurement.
{"formula": "CoAl12", "space_group": "Im-3", "property": "optical response and colour of a metal", "method": {"name": "r²SCAN", "program": "dft", "known_error": "In our tests on 21 metals, its reflectance near 633 nm missed the measured one by 4 percentage points in the median, but by 19 to 28 in copper, TiN and AuAl₂, and in an earlier test by 38 in VN."}, "notes": ["The spectrum is that of independent particles, without local fields or spin–orbit coupling. The free electrons' damping isn't calculated, but taken as 0.1 eV. The transitions between bands are smeared by 0.1 eV, and their lifetimes, which would smooth peaks and dips, are left out.", "A reflectance is a flat surface's at normal incidence, and the colour is that of its mirror reflection in daylight. They and ε are means over polarisations. The film is free-standing and has that mean ε, and the sunlight is AM1.5G. The sphere is far smaller than the wavelength, and a value for a range is a mean over photon energy.", "The lowest plasmon is taken as the first energy at which ε₁ rises through zero with an ε₂ under 2, or under 5 if that zero is sharp. The strongest peak of energy loss can lie far higher. Over 8 eV ε₁ often grazes zero, so the plasmon can be many eV wide, and another zero could have counted. Its energy hasn't been tested against measurement.", "The remaining notes are on the crystal's structure and ground state.", "r²SCAN puts the magnetic metals Cr, Fe and Co too low in energy beside many of their compounds, so one that has been made can seem unstable, most of all where that element is among its competing phases."], "values": {"unscreened_plasma_energy_of_free_electrons_eV": 6.16, "lowest_plasmon_eV": 16.6, "interband_onset_eV": null, "reflectance_percent": {"450 nm": 78, "550 nm": 78, "633 nm": 78, "650 nm": 78}, "permittivity_at_633_nm": {"ε1": -32, "ε2": 44}, "interband_ε2": {"0.5 eV": 138, "0.75 eV": 80, "1 eV": 71, "1.25 eV": 74, "1.5 eV": 79, "2 eV": 41, "3 eV": 19, "5 eV": 3.5}, "plasmonic_quality_−ε1/ε2_at_633_nm": 0.72, "colour_CIELAB": {"L*": 90, "a*": 1, "b*": 0, "C*": 1}, "sunlight_absorbed_by_an_opaque_piece_percent": 23, "daylight_through_a_10_nm_film_percent": 8, "absorption_of_a_small_sphere_in_water_um2_per_um3": {"400 to 700 nm": 5.8, "700 to 1350 nm": 1.9}, "mean_interband_ε2_from_800_to_2500_nm": 82}, "structure": {"cell": {"a": 7.417}, "sites": [["Co", "2a", 0, 0, 0], ["Al", "24g", 0, 0.1873, 0.3053]], "relaxed_in": "r²SCAN", "starting_structure": "a guess, made by putting other elements into another crystal's structure, and relaxing or resizing it with learned potentials"}, "ground_state": {"method": "r²SCAN", "program": "dft", "energy_above_hull_meV_per_atom": 67, "magnetic_order": "none"}, "notes_on_the_results": {"notes": ["With the transitions between bands, the lowest plasmon lies at 16.60 eV, where the mean ε₁ rises through zero and ε₂, with the free electrons' part, is 0.11.", "The mean ε₂ of the transitions between bands is already over 1 at 0.3 eV, the lowest energy that is looked at, so no onset is given. A clear window, in which it stays under 1 just above the plasmon, is looked for only where the plasmon lies under 5 eV.", "The absorption of a small sphere of it in water has no strong, clear peak between 0.5 and 5 eV, but rises to 38 μm² per μm³ by 5 eV. The sphere's plasmon needs ε₁ near −3.5 and a small ε₂."]}, "run_times": {"this_property": ["r²SCAN single point with independent-particle optics (13 atoms, 7×7×7 k-mesh, 67 empty bands): 5.2 min on 4 vCPUs (Intel Xeon)."]}}